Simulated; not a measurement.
{"formula": "LaEr3S6", "space_group": "P2_1/m", "property": "lattice thermal conductivity", "of": {"temperature_K": 300}, "method": {"name": "the phonons' Boltzmann equation with three-phonon, four-phonon and isotope scattering, and wave-like tunnelling between branches, on forces from r²SCAN", "program": "Our DFT code, phono3py 4.13 and FourPhonon 1.3, with our own scripts for the force constants", "known_error": "In our test of r²SCAN near 300 K on 44 crystals that are bonded in three dimensions, it lay typically 13% above single crystals' measured values and 50% above polycrystals', and one in ten was off by a factor of 2."}, "notes": ["The crystal is taken as perfectly ordered, and any mixing of its elements on one kind of site, as in a solid solution, would usually lower the conductivity, and greatly if their masses differ widely.", "The conductivity is a mean over directions, for the perfect lattice as it is at 0 K, whether or not that survives to this temperature.", "The force constants were fitted to the forces in 70 randomly displaced supercells, with Born charges found by perturbation theory in our DFT code with r²SCAN.", "The strongest bonds set the cubic forces' share, which says little of a loosely held atom.", "The carriers' medians are weighted by the heat that each mode carries, and that of the free path needn't be the product of the other two. These medians follow whichever modes still carry the heat, so more scattering can raise them.", "Branches are counted from the lowest at each wavevector.", "The phonons' mesh has 325 wavevectors, and a listed mode's share of the heat is that of all its equivalent wavevectors together. The modes nearest Γ also stand for the longer waves that the mesh misses, so their shares, and those of the lowest frequencies, depend on the mesh.", "Tunnelling between branches is in the conductivity, and is left out of the shares of the heat and of the medians.", "The 4f levels of Er, which scatter phonons and hold heat in a real crystal, are left out.", "An element's sites are numbered in the order in which the structure lists them.", "Wavevectors q are in the reciprocal axes of the conventional cell.", "Our tests of these vibrations against measurement had no crystal with a partly filled 4f shell in the core.", "The remaining notes are on the crystal's structure and ground state.", "Er is calculated as trivalent, with its 4f electrons held in the core, so their moment and levels are left out. Its PAW file is pslibrary's, regenerated with an added f projector that was set by agreement with VASP.", "The gap in r²SCAN is typically 20 to 30% too narrow, by our tests."], "structure": {"cell": {"a": 11.032, "b": 3.982, "c": 11.298, "beta": 108.88}, "sites": [["La", "2e", 0.0515, 0.25, 0.196], ["Er", "2e", 0.1613, 0.25, 0.5883], ["Er", "2e", 0.4457, 0.25, 0.3336], ["Er", "2e", 0.6786, 0.25, 0.001], ["S", "2e", 0.1219, 0.25, 0.9634], ["S", "2e", 0.3925, 0.25, 0.556], ["S", "2e", 0.4781, 0.25, 0.1111], ["S", "2e", 0.7287, 0.25, 0.7697], ["S", "2e", 0.8011, 0.25, 0.2514], ["S", "2e", 0.9179, 0.25, 0.5909]], "relaxed_in": "r²SCAN", "starting_structure": "a calculated one from the Materials Project"}, "values": {"conductivity_W_per_m_K": 3.5, "conductivity_by_axis_W_per_m_K": {"a": 2.6, "b": 4.3, "c": 3.5}, "isotopically_pure_conductivity_W_per_m_K": 3.5, "conductivity_in_100_nm_grains_W_per_m_K": 2.3, "conductivity_by_axis_within_one_100_nm_grain_W_per_m_K": {"a": 1.6, "b": 3.1, "c": 2.1}, "frequency_below_which_heat_is_carried_in_100_nm_grains_cm-1": {"50%": 57, "90%": 114}, "percent_of_heat_by_the_lowest_three_branches_in_100_nm_grains": 47, "lattice_thermal_diffusivity_mm2_per_s": 2.1, "isochoric_heat_capacity_MJ_per_m3_K": 1.64, "heat_carriers": {"median_free_path_nm": 41, "median_speed_km_per_s": 2.2, "median_lifetime_ps": 19, "percent_of_heat_capacity_that_carries_half_the_heat": 0.83}, "frequency_below_which_heat_is_carried_cm-1": {"50%": 42, "90%": 102}, "percent_of_heat_by_frequency_cm-1": {"0 to 20": 9, "20 to 40": 37, "40 to 60": 22, "60 to 80": 12, "80 to 100": 9, "100 to 120": 5, "120 to 140": 2, "over 140": 3}, "percent_of_heat_by_branch": {"1": 18, "2": 21, "3": 23, "4": 4, "5": 3, "6": 3, "7 to 60": 28}, "modes_that_carry_the_most_heat": [{"branch": 3, "at": "q = (0, 0, 1/5)", "equivalent_wavevectors": 2, "frequency_cm-1": 31, "speed_km_per_s": 4.8, "lifetime_ps": 70, "percent_of_heat": 4.8}, {"branch": 3, "at": "q = (0, 1/13, 0)", "equivalent_wavevectors": 2, "frequency_cm-1": 31, "speed_km_per_s": 4.6, "lifetime_ps": 51, "percent_of_heat": 3.4}, {"branch": 3, "at": "q = (1/5, 0, 0)", "equivalent_wavevectors": 2, "frequency_cm-1": 30, "speed_km_per_s": 4.5, "lifetime_ps": 50, "percent_of_heat": 3.0}, {"branch": 3, "at": "q = (0, 1/13, 1/5)", "equivalent_wavevectors": 4, "frequency_cm-1": 42, "speed_km_per_s": 4.4, "lifetime_ps": 28, "percent_of_heat": 2.8}, {"branch": 3, "at": "q = (1/5, 1/13, −1/5)", "equivalent_wavevectors": 4, "frequency_cm-1": 44, "speed_km_per_s": 4.2, "lifetime_ps": 22, "percent_of_heat": 2.0}, {"branch": 3, "at": "q = (1/5, 1/13, 0)", "equivalent_wavevectors": 4, "frequency_cm-1": 39, "speed_km_per_s": 4.1, "lifetime_ps": 22, "percent_of_heat": 1.9}, {"branch": 1, "at": "q = (0, 0, 1/5)", "equivalent_wavevectors": 2, "frequency_cm-1": 15, "speed_km_per_s": 2.5, "lifetime_ps": 100, "percent_of_heat": 1.9}, {"branch": 2, "at": "q = (0, 1/13, 1/5)", "equivalent_wavevectors": 4, "frequency_cm-1": 24, "speed_km_per_s": 2.6, "lifetime_ps": 49, "percent_of_heat": 1.7}], "heat_capacity_weighted_anharmonic_linewidth_percent_of_frequency": 1.7, "cubic_forces_at_classical_thermal_displacements_percent_of_harmonic": 17, "four_phonon_percent_of_heat_carrying_phonons_scattering": 4, "tunnelling_percent_of_conductivity": 6}, "ground_state": {"method": "r²SCAN", "program": "our DFT code", "energy_above_hull_meV_per_atom": 0, "magnetic_order_without_4f_moments": "none"}, "notes_on_the_results": {"notes": ["The conductivity would be 4% higher without four-phonon scattering, and 1% lower in the relaxation-time approximation.", "Our own correction for the longest sound waves, which phono3py's mesh samples poorly, gives 14% of the conductivity.", "The grains' walls are taken to scatter every phonon. The conductivity in grains includes 0.21 W/(m K) of tunnelling, which was calculated again with the walls' scattering added to the modes' widths. The values by axis within one grain include tunnelling.", "Tunnelling isn't calculated again for the mean values without four-phonon scattering and with one isotope of each element, but is held at 0.21 W/(m K).", "By the fitted force constants, the lowest optical mode at Γ is 45 cm⁻¹, moving the atoms mostly along b, with 79% of its kinetic energy on Er (43% on Er1 and 24% on Er3) and 17% on S; and the lowest mode of the waves that double the cell, at q = (1/2, 0, 0), is 29 cm⁻¹, moving the atoms mostly along b, with 57% of its kinetic energy on Er (50% on Er1), 22% on La and 21% on S. Under 40 cm⁻¹ the fit can be off by tens of cm⁻¹, and can hide a weak instability. A mode can be low because its atoms are heavy, so these shares needn't show which atom is held most loosely.", "A separate calculation of its harmonic spectrum, by frozen waves, found no imaginary mode at its own wavevectors."]}, "run_times": {"this_property": ["Drawing of randomly displaced supercells: 2 s on 4 vCPUs (AMD EPYC).", "Our DFT code, r²SCAN single point, 74 runs: from 13 s (60 atoms, 4 k-points) to 77 s (100 atoms, 2×2×2 k-mesh) on 16 vCPUs, summing to 34 min.", "Our DFT code, r²SCAN DFPT permittivity and Born charges with their ground state (20 atoms, 48 k-points, 336-point k-mesh for the field's response in a reduced basis): 11 min on 16 vCPUs (AMD EPYC).", "phono3py and FourPhonon, phonon Boltzmann transport with three-phonon scattering and randomly sampled four-phonon processes, after a fit of force constants to given forces (20 atoms, 325 three-phonon q-points): 11 min on 16 vCPUs (AMD EPYC).", "Together these used 15 vCPU-hours."]}}